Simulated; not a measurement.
{"formula": "ScF3", "space_group": "Pm-3m", "property": "the elastic constants, and the bulk, shear and Young's moduli", "method": {"name": "small strains, starting from the crystal as relaxed in PBE", "program": "our DFT code", "run_in": "PBE", "as_run": ["Our DFT code strained the relaxed crystal, in PBE."], "in_general": "The cell is strained slightly along each independent direction, its atoms are relaxed, and the elastic constants are read from the stresses, in the ground state's own method and magnetic order. The moduli are Hill's means for a dense polycrystal at 0 K. They say how a perfect crystal gives at first, and nothing of when it yields or breaks. Our DFT code, VASP or ABINIT gives the forces and stresses, and our own scripts fit the constants to them. Outside our DFT code they also relax the atoms, and they correct VASP's stress for its cutoff."}, "notes": ["Our DFT code strained the relaxed crystal, in PBE."], "caution": "Some of these results are doubtful; see the notes after them.", "values": {"bulk_modulus_in_GPa": 90, "shear_modulus_in_GPa": 41, "Young's_modulus_in_GPa": 107}, "structure": {"cell": {"a": 4.063}, "sites": [["Sc", "1a", 0, 0, 0], ["F", "3d", 0.5, 0, 0]], "relaxed_in": "PBE", "starting_structure": "a measured one from the Crystallography Open Database"}, "notes_on_the_results": {"notes": ["Elastic constants in GPa (atoms relaxed under strains of about 1%): C₁₁ = 233, C₁₂ = 18.2, C₄₄ = 18.7.", "A polycrystal, by Hill's mean: bulk modulus 89.6 GPa, shear modulus 41.0 GPa, Young's modulus 107 GPa, Poisson's ratio 0.30. The crystal is so anisotropic that the mean is only a rough guide, since Reuss's and Voigt's bounds put the shear modulus between 27.9 and 54.1 GPa."]}, "run_times": {"this_calculation": ["Our DFT code, PBE relaxation in a fixed cell for the elastic constants, 2 runs (4 atoms, 256 k-points, 1 step): 2 s each on 4 vCPUs (Intel Xeon)."]}}